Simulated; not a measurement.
{"formula": "Ba13Au2", "space_group": "P-1", "property": "magnetic moments under pressure", "method": {"name": "r²SCAN, from cells of slightly less and more volume with the shape and atoms relaxed, at 0 K", "program": "dft", "known_error": "In our tests of r²SCAN on three strongly magnetic metals, the net moment's fall with pressure was within 12% of the measured one in two of them, but three times too small in YFe₂, and in 29 crystals whose d ln m/d ln V was 1 or more, another meta-GGA found no magnetic order in half, and typically differed by a factor of two in the rest."}, "notes": ["The values leave out spin–orbit coupling.", "The remaining notes are on the crystal's structure and ground state.", "r²SCAN can give a metal moments that are too large, or that the real one lacks, and can choose the wrong order."], "caution": "The crystal's structure or ground state is in some doubt; see the notes after the results.", "structure": {"cell": {"a": 7.964, "b": 10.465, "c": 12.326, "alpha": 64.77, "beta": 84.48, "gamma": 81.68}, "sites": [["Ba", "1a", 0, 0, 0], ["Ba", "2i", 0.0877, 0.8493, 0.6934], ["Ba", "2i", 0.1507, 0.6917, 0.3855], ["Ba", "2i", 0.2361, 0.5348, 0.0774], ["Ba", "2i", 0.3052, 0.3808, 0.7707], ["Ba", "2i", 0.3794, 0.23, 0.4641], ["Ba", "2i", 0.4559, 0.0775, 0.1549], ["Au", "2i", 0.195, 0.1153, 0.7317]], "relaxed_in": "r²SCAN", "starting_structure": "a calculated one from the Alexandria database"}, "values": {"log_moment_slope_with_log_volume": 0.06, "hydrostatic_bulk_modulus_GPa": 8.9}, "ground_state": {"method": "r²SCAN", "program": "dft", "energy_above_hull_meV_per_atom": 0, "magnetic_order": "ferromagnetic", "kind_of_order_is_decided_in_this_method": false}, "notes_on_the_results": {"notes": ["With 2% less and more volume (steps of 0.02 in ln V), and the shape and atoms relaxed, in the same magnetic order, the pressure changes by +0.18 and −0.17 GPa, which is a bulk modulus of 8.9 GPa. Each 1% of volume changes a by 0.43%, b by 0.27% and c by 0.25%, and the angles too.", "The integral of the spin density's size, which is 0.48 μB per atom, changes by −0.16% when squeezed and by +0.08% when stretched, so d ln m/d ln V is 0.06. The net moment changes by −0.001 and +0.005 μB per formula unit.", "The remaining notes are on the crystal's structure and ground state.", "The magnetic order is undecided, since no order with opposed spins was tried."]}, "run_times": {"this_property": ["r²SCAN relaxation in a fixed cell, 11 runs (15 atoms, 112 k-points, spin-polarised): from 5.7 min (1 step) to 18 min (3 steps) on 16 vCPUs (Intel Xeon), summing to 2.0 h."]}}